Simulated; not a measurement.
{"formula": "NbV4W3", "space_group": "Pmmm", "property": "relaxed structure and formation energy", "method": {"name": "r²SCAN", "program": "dft", "known_error": "On alloys and other crystals with few anions or none in our tests, it missed measured formation enthalpies by 0.05 eV per atom and volumes by 1.5% on average. Its competing phases and elements may have used any of our builds. Put on one zero, their energies agreed within 0.13 meV per atom in nine of ten, but about one magnetic run in fifty ended in another state."}, "notes": ["A learned potential took the relaxation's first steps, and DFT finished it. No distortion of lower symmetry was looked for, except any that an order of spins or orbitals brings, so the crystal may be unstable against one.", "The values with spin–orbit coupling rest on a further run, with no atom moved. All the others leave it out.", "The hull is built from a list of measured and predicted phases of these elements, in the same method. Most of those were relaxed by a learned potential and then loosely by DFT, which in a few left the potential's cell as it was.", "In our tests the cohesive energies of 22 transition metals missed by 0.4 eV per atom on average, and a compound carries its elements' errors in proportion.", "The states at the Fermi level are averaged over about 0.1 eV.", "A label such as V1 counts that element's sites, in the structure's order.", "The formation energy is relative to bcc Nb, bcc V and bcc W.", "Our list of phases has no other structure of this formula, so none was compared."], "values": {"formation_energy_eV_per_atom": -0.038, "energy_above_hull_meV_per_atom": 51, "cohesive_energy_eV_per_atom": 6.17, "band_gap_eV": 0.0, "states_at_fermi_level_per_eV_per_atom": 1.09, "unenhanced_sommerfeld_coefficient_mJ_per_K2_per_mol_of_atoms": 2.56, "density_g_per_cm3": 11.97, "volume_Å3_per_atom": 14.71, "magnetic_order": "none", "formation_energy_with_spin_orbit_eV_per_atom": -0.033, "band_gap_with_spin_orbit_eV": 0.0, "states_at_fermi_level_with_spin_orbit_per_eV_per_atom": 1.07, "dimensions_of_bonding": 3, "is_polar": false, "nearest_neighbours_Å": {"V–W": 2.63, "Nb–V": 2.67}, "neighbours": {"Nb": "8 V (4 at 2.67 and 4 at 2.73 Å), 2 Nb at 3.08 Å and 4 W at 3.10 Å", "V1": "4 Nb at 2.67 Å, 4 W at 2.69 Å and 6 V (2 at 3.08 and 4 at 3.14 Å)", "V2": "8 W (4 at 2.66 and 4 at 2.67 Å) and 6 V (4 at 3.05 and 2 at 3.08 Å)", "V3": "6 W (2 at 2.63 and 4 at 2.67 Å), 2 Nb at 2.73 Å and 6 V (2 at 3.05, 2 at 3.08 and 2 at 3.14 Å)", "W1": "8 V (4 at 2.63 and 4 at 2.67 Å) and 6 W at 3.08 Å", "W2": "8 V (2 at 2.66, 4 at 2.67 and 2 at 2.69 Å), 4 W at 3.08 Å and 2 Nb at 3.10 Å"}, "lowest_mixture_of_other_formulas": [{"formula": "VW2", "space_group": "I4/mmm", "share_of_atoms": 0.417, "formation_energy_eV_per_atom": -0.096, "structure_is_from": "OQMD"}, {"formula": "NbV4W", "space_group": "F-43m", "share_of_atoms": 0.417, "formation_energy_eV_per_atom": -0.08, "structure_is_from": "OQMD"}, {"formula": "Nb2V3W", "space_group": "R-3m", "share_of_atoms": 0.167, "formation_energy_eV_per_atom": -0.089, "structure_is_from": "Alexandria"}], "energy_above_that_mixture_meV_per_atom": 51}, "structure": {"cell": {"a": 3.081, "b": 4.36, "c": 8.763}, "sites": [["Nb", "1a", 0, 0, 0], ["V", "1f", 0.5, 0.5, 0], ["V", "1h", 0.5, 0.5, 0.5], ["V", "2s", 0.5, 0, 0.2574], ["W", "1c", 0, 0, 0.5], ["W", "2r", 0, 0.5, 0.2518]], "relaxed_in": "r²SCAN", "before_relaxation": {"source": "a calculated one from the Alexandria database", "space_group": "Pmmm", "cell": {"a": 3.106, "b": 4.383, "c": 8.793}, "sites": [["Nb", "1a", 0, 0, 0], ["V", "1f", 0.5, 0.5, 0], ["V", "1h", 0.5, 0.5, 0.5], ["V", "2s", 0.5, 0, 0.2566], ["W", "1c", 0, 0, 0.5], ["W", "2r", 0, 0.5, 0.252]]}}, "notes_on_the_results": {"notes": ["No lower state came from starting with parallel or opposed spins. The first, coarse run had moments, which died in the relaxation."]}, "run_times": {"relaxation_and_ground_state": ["The learned potential PET-OMat, first guess at the structure, which DFT may not use (8 atoms): 9 s on 4 vCPUs (AMD EPYC).", "r²SCAN single point, 12 runs (8 atoms): from 8 s (270 k-points, light settings) to 24 s (270 k-points, spin-polarised, light settings) on 4 vCPUs (AMD EPYC), summing to 2.8 min.", "r²SCAN single point, 7 runs (16 atoms, spin-polarised, light settings): from 9 s (128 k-points) to 16 s (144 k-points) on 16 vCPUs (AMD EPYC), summing to 90 s.", "r²SCAN relaxation, 3 runs (8 atoms): from 12 s to 16 s (both of those: 324 k-points, spin-polarised, 4 steps) on 16 vCPUs (AMD EPYC), summing to 41 s.", "r²SCAN single point with band energies (8 atoms, 378 k-points, bands at 304 k-points): 9 s on 16 vCPUs (AMD EPYC).", "r²SCAN single point with density of states (8 atoms, 216 k-points, 1,728-point k-mesh for the density of states): 10 s on 16 vCPUs (AMD EPYC).", "r²SCAN+SOC single point with density of states (8 atoms, 216 k-points, 1,728-point k-mesh for the density of states): 28 s on 16 vCPUs (AMD EPYC).", "Together these used 59 vCPU-minutes."]}}